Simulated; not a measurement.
{"formula": "K3Cr2P3S12", "space_group": "P2_1/c", "property": "relaxed structure and ground state", "method": {"name": "r²SCAN+rVV10", "program": "dft", "in_general": "The crystal is relaxed with density functional theory in a plane-wave PAW code, using r²SCAN+rVV10, with spin. That is r²SCAN, a meta-GGA functional, with the nonlocal rVV10 term for dispersion forces. DFT starts from a learned potential's guess (PET-MAD or PET-OMat) where that lies near the starting structure, and from the starting structure too where the guess goes far. A few collinear magnetic orders are tried wherever a moment survives, and the relaxation keeps the starting symmetry unless such an order lowers it. All this is at 0 K, for perfectly ordered crystals, without zero-point energy, spin–orbit coupling or a Hubbard U."}, "structure": {"cell": {"a": 9.711, "b": 11.987, "c": 19.288, "beta": 113.69}, "sites": [["K", "4e", 0.1938, 0.1324, 0.1998], ["K", "4e", 0.2786, 0.0723, 0.5455], ["K", "4e", 0.2996, 0.0742, 0.8813], ["Cr", "4e", 0.2394, 0.7249, 0.7911], ["Cr", "4e", 0.2261, 0.7169, 0.6028], ["P", "4e", 0.0268, 0.1801, 0.3522], ["P", "4e", 0.2471, 0.7444, 0.4491], ["P", "4e", 0.4867, 0.6216, 0.7468], ["S", "4e", 0.0621, 0.6553, 0.6667], ["S", "4e", 0.0571, 0.6262, 0.0719], ["S", "4e", 0.0845, 0.6117, 0.2527], ["S", "4e", 0.1156, 0.6492, 0.8669], ["S", "4e", 0.1202, 0.6299, 0.477], ["S", "4e", 0.2476, 0.1714, 0.3877], ["S", "4e", 0.2915, 0.1142, 0.7114], ["S", "4e", 0.3918, 0.6797, 0.4061], ["S", "4e", 0.3827, 0.553, 0.6405], ["S", "4e", 0.3741, 0.684, 0.0507], ["S", "4e", 0.3973, 0.7147, 0.2272], ["S", "4e", 0.3935, 0.5593, 0.8171]], "relaxed_in": "r²SCAN+rVV10", "starting_structure": "a measured one from the Crystallography Open Database", "before_relaxation": {"space_group": "P2_1/c", "cell": {"a": 9.733, "b": 12.061, "c": 19.311, "beta": 112.65}, "sites": [["K", "4e", 0.2, 0.1284, 0.203], ["K", "4e", 0.279, 0.0841, 0.551], ["K", "4e", 0.29, 0.1001, 0.886], ["Cr", "4e", 0.218, 0.7272, 0.781], ["Cr", "4e", 0.2227, 0.7207, 0.6046], ["P", "4e", 0.027, 0.1618, 0.354], ["P", "4e", 0.244, 0.7408, 0.462], ["P", "4e", 0.487, 0.6349, 0.746], ["S", "4e", 0.064, 0.6675, 0.665], ["S", "4e", 0.071, 0.628, 0.067], ["S", "4e", 0.091, 0.607, 0.253], ["S", "4e", 0.103, 0.668, 0.876], ["S", "4e", 0.115, 0.609, 0.474], ["S", "4e", 0.247, 0.1703, 0.387], ["S", "4e", 0.286, 0.123, 0.722], ["S", "4e", 0.358, 0.684, 0.399], ["S", "4e", 0.381, 0.56, 0.64], ["S", "4e", 0.383, 0.679, 0.062], ["S", "4e", 0.395, 0.703, 0.233], ["S", "4e", 0.411, 0.582, 0.832]]}}, "values": {"volume_Å3_per_atom": 25.7, "density_g_per_cm3": 2.26, "formation_energy_eV_per_atom": -0.889, "cohesive_energy_eV_per_atom": 3.78, "band_gap_eV": 2.15, "least_direct_gap_eV": 2.17, "magnetic_order": "antiferromagnetic", "net_spin_moment_μB_per_formula_unit": 0.0, "largest_atomic_spin_moment_μB": 2.72}, "measured": ["Measured at an unlisted temperature: a = 9.733 Å, b = 12.061 Å, c = 19.311 Å and β = 112.65° (Coste et al., Journal of Solid State Chemistry 162, 195, 2001; COD 1525826). The relaxed volume is 1.7% smaller. In the measured cell, the relaxed fractional coordinates put the farthest atom 0.39 Å from its measured place. One Cr atom's nearest P in the measured crystal lies at 2.85 Å, and in the relaxed one those two lie 3.07 Å apart. Either the calculation or the measurement may be at fault, since published coordinates are often much less sure than the cell."], "notes_on_the_results": {"notes": ["Relaxed K₃Cr₂P₃S₁₂: space group P2_1/c, 80 atoms in the primitive cell, 25.70 Å³ per atom, 2.26 g/cm³", "Neighbours: K1 has 9 S at 3.16 to 3.80 Å. K2 has 6 S at 3.17 to 3.38 Å. K3 has 7 S (6 at 3.10 to 3.40 and 1 at 3.87 Å) [2 more S at 4.10 to 4.19 Å]. Cr1 and Cr2 have 6 S at 2.38 to 2.49 Å [CrS₆ octahedron, angles 81 to 105°]. P1, P2 and P3 have 4 S at 1.97 to 2.12 Å. S1 has 1 P at 2.12 Å, 2 Cr at 2.47 and 2.49 Å and 2 K at 3.40 and 3.64 Å. S2, S3, S9 and S12 have 1 P at 2.04 to 2.06 Å, 1 Cr at 2.40 to 2.41 Å (P–S–Cr 88 to 90°) and 2 K at 3.19 to 3.38 Å. S4 has 1 P at 2.04 Å, 1 Cr at 2.41 Å (P–S–Cr 86°) and 1 K at 3.80 Å. S5 has 1 P at 2.06 Å, 1 Cr at 2.45 Å (P–S–Cr 85°) and 2 K at 3.55 and 3.87 Å. S6 and S7 have 1 P at 1.97 to 1.98 Å and 3 K at 3.10 to 3.48 Å. S8 and S10 have 1 P at 2.04 to 2.05 Å, 1 Cr at 2.38 to 2.40 Å (P–S–Cr 86 to 88°) and 1 K at 3.15 to 3.20 Å. S11 has 1 P at 2.12 Å, 2 Cr at 2.43 and 2.45 Å and 1 K at 3.77 Å. The shortest Cr–Cr distance is 3.58 Å and K–P 3.77 Å.", "DFT ends in this structure both from the starting structure and from a learned potential's guess.", "Formation energy: −0.889 eV per atom, from bcc K (space group Im-3m), antiferromagnetic bcc Cr (space group Im-3m), black P (space group Cmce; measured enthalpies usually start from red P or else from white P, which lies higher) and orthorhombic S₈ (space group Fddd).", "Magnetism: antiferromagnetic, with no net moment. Spins are parallel out to 3.58 Å, and opposed in all of the Cr1–Cr2 pairs at 6.10 Å and in none of the Cr2–Cr2 pairs at 6.93 Å. The spins form (101) layers 1.2 Å apart, three up and three down. The moments within atomic spheres, whose radii are about 0.4 of each atom's shortest bond and so grow with it, are Cr1 ±2.72, Cr2 ±2.72, S1 ±0.04, S11 ±0.04 μB.", "This is the lowest state found from 45 collinear starts. On the structure relaxed from parallel spins, rougher runs with fewer k-points give the states these energies in meV per Cr, by the share of pairs that are opposed: none of Cr1–Cr2 at 3.58 Å, all at 6.10 Å, none of Cr2–Cr2 at 6.93 Å and none of Cr1–Cr2 at 7.57 Å, −3.4; this order (none of Cr1–Cr2 at 3.58 Å, all at 6.10 Å, none of Cr2–Cr2 at 6.93 Å and all of Cr1–Cr2 at 7.57 Å), −3.3; none of Cr1–Cr2 at 3.58 Å, all at 6.10 Å, all of Cr2–Cr2 at 6.93 Å and none of Cr1–Cr2 at 7.57 Å, −3.3; parallel, 0; all of Cr1–Cr2 at 3.58 Å, all at 6.10 Å, none of Cr2–Cr2 at 6.93 Å and none of Cr1–Cr2 at 7.57 Å, +5.0. With the full k-points, and relaxed only where that promised a gain, this state lies 3.0 meV per Cr below parallel spins. Relaxing this order promised next to no gain, so its structure is the one to which the parallel start relaxed. The list leaves out further states, from −3.3 up.", "Band gap (r²SCAN+rVV10): 2.15 eV, indirect, from the zone-boundary point k = (0.5, 0, 0) to the zone-boundary point k = (0, 0.5, 0). The least direct gap is 2.17 eV, at the zone-boundary point k = (0, 0.5, 0). Here k is in the reciprocal axes of the conventional cell."]}, "run_times": {"this_calculation": ["The learned potential PET-OMat, first guess at the structure, which DFT may not use (80 atoms): 22 s on 4 vCPUs (AMD EPYC).", "r²SCAN+rVV10 single point, 50 runs: from 13 s (80 atoms, 4 k-points, light settings) to 3.2 min (80 atoms, 24 k-points, spin-polarised) on 16 vCPUs, summing to 32 min.", "r²SCAN+rVV10 relaxation, 3 runs (80 atoms, spin-polarised): from 65 s (4 k-points, 7 steps) to 2.2 min (6 k-points, 7 steps) on 16 vCPUs, summing to 4.5 min.", "r²SCAN+rVV10 single point with band energies, 3 runs (80 atoms, 24 k-points, spin-polarised): from 4.2 min (bands at 47 k-points) to 6.2 min (bands at 34 k-points) on 16 vCPUs, summing to 15 min.", "Together these used 14 vCPU-hours."]}}